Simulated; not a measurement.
{"formula": "Ra2YbSnO6", "space_group": "Fm-3m", "property": "plasma frequency and Fermi velocity", "method": {"name": "r²SCAN", "program": "The DFT code and BoltzTraP2 26.3.1", "known_error": "In our tests on 28 metals, its plasma frequencies missed the measured ones by 13% in the median and were mostly too high, most of all in the magnets Fe and FeSn, at 1.7 and 2.6 times the measured."}, "notes": ["BoltzTraP2 interpolated the bands from 488 irreducible k-points. The sums over the Fermi surface are at 300 K, without spin–orbit coupling, averaged over magnetic domains. The plasma frequency is Drude's, unscreened. All electrons are taken to have one mean free path λ, which isn't calculated. Correlations that make electrons heavier are left out.", "These are the figures of the magnetic order that is given, and can change much with that order.", "The remaining notes are on the crystal's structure and ground state.", "Nearly all the compounds of Ra from which the hull is built are copies of like elements' compounds, so a missing competing phase is likelier than usual.", "r²SCAN binds trivalent Yb too weakly, by about 0.6 eV for each Yb atom beyond its usual error, and divalent YbCl₂ by 0.4, in our tests against measurement. It also puts Yb's filled 4f levels too high, which narrows the gap of a compound of divalent Yb or closes it.", "r²SCAN can give a metal moments that are too large, or that the real one lacks, and can choose the wrong order."], "caution": "Some of these results are doubtful; see the notes after them.", "structure": {"cell": {"a": 8.502}, "sites": [["Ra", "8c", 0.25, 0.25, 0.25], ["Yb", "4a", 0, 0, 0], ["Sn", "4b", 0.5, 0.5, 0.5], ["O", "24e", 0.2554, 0, 0]], "relaxed_in": "r²SCAN", "starting_structure": "a guess, made by putting other elements into another crystal's structure, with its cell estimated from like compounds, by learned potentials and a fit to DFT's volumes"}, "values": {"plasma_frequency_eV": 0.45, "rms_fermi_velocity_1e5_m_per_s": 0.8, "resistivity_times_mean_free_path_1e-16_ohm_m2": 208}, "ground_state": {"method": "r²SCAN", "program": "dft", "energy_above_hull_meV_per_atom": 3, "magnetic_order": "antiferromagnetic"}, "notes_on_the_results": {"notes": ["On their own k-mesh, these sums have 0.19 states per eV and atom at the Fermi level.", "In this method it has few carriers, whose number rests on a slight overlap of the bands, so these figures are only rough.", "The remaining notes are on the crystal's structure and ground state.", "A distortion to a lower symmetry strains the crystal by up to 0.2% and shifts atoms by up to 0.01 Å, which is averaged out in the structure that is given.", "With an open 4f shell on Yb, the crystal may really have a gap: in our tests r²SCAN left none in NaYbS₂, to which HSE06 gave 2.2 eV."]}, "run_times": {"this_property": ["r²SCAN single point with band energies, 6 runs (20 atoms, 256 k-points, spin-polarised): from 3.4 min (bands at 69 k-points) to 4.5 min (bands at 320 k-points) on 16 vCPUs (Intel Xeon), summing to 23 min.", "BoltzTraP2, band interpolation and Boltzmann transport, 3 runs (20 atoms, 22 bands): from 5 s (204 irreducible k-points) to 9 s (488 irreducible k-points) on 4 vCPUs (AMD EPYC), summing to 21 s.", "Together these used 6.3 vCPU-hours."]}}